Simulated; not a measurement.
{"formula": "Na4CoRh3O8", "space_group": "R-3m", "property": "refractive index and optical absorption", "method": {"name": "r²SCAN+U by independent particles, moved to HSE06's gap, without excitons, local fields, phonons or spin–orbit coupling", "program": "dft"}, "notes": ["The onsets share the error of HSE06's gap. In our tests on eight compounds of Cr, Fe, Co or Ni without moments, HSE06's gap was always wider than the measured one, by 0.5 to 2.3 eV, about as much as it lay above plain r²SCAN's.", "Coordinates of k are in the reciprocal axes of the conventional cell.", "The remaining notes are on the crystal's structure and ground state.", "In a compound of low-spin Fe, Co or Ni without moments, the gap in r²SCAN+U can be too wide as well as too narrow."], "caution": "Some of these results are doubtful; see the notes after them.", "structure": {"cell": {"a": 6.115, "c": 15.408}, "sites": [["Na", "3a", 0, 0, 0], ["Na", "9e", 0.5, 0, 0], ["Co", "3b", 0, 0, 0.5], ["Rh", "9d", 0.5, 0, 0.5], ["O", "6c", 0, 0, 0.2345], ["O", "18h", 0.1741, 0.8259, 0.1011]], "relaxed_in": "r²SCAN+U (U = 2.3 eV on Co)", "starting_structure": "a calculated one from the Alexandria database"}, "values": {"refractive_index_at_long_wavelengths": 2.27, "electronic_permittivity": 5.14, "refractive_index_at_589_nm": 2.38, "refractive_index_at_589_nm_by_polarisation": {"across c": 2.5, "along c": 2.12}, "birefringence_at_long_wavelengths": 0.322, "birefringence_at_589_nm": 0.383, "abbe_number": 14, "onset_of_direct_absorption_at_1_per_μm_eV": 3.05, "onset_above_band_gap_eV": 0.02, "onset_of_direct_absorption_at_10_per_μm_eV": 3.63, "direct_absorption_at_589_nm_per_μm": 0, "efficiency_of_an_ideal_solar_cell_0.5_μm_thick_by_direct_absorption_percent": 3.8}, "ground_state": {"method": "r²SCAN+U", "program": "dft", "energy_above_hull_meV_per_atom": 7, "magnetic_order": "none"}, "notes_on_the_results": {"notes": ["The shift to HSE06's gap, of 1.43 eV, is probably set by d or f levels. It would then be false for the other transitions, and this spectrum far from the real one.", "Every transition is moved up by 1.43 eV, which makes the least direct gap 3.03 eV, as in HSE06. That is also its band gap. The calculated cell is nearly 4 copies of a smaller one, whose bands it folds together, so the least direct gap here may be an indirect gap of that smaller cell.", "The transition across r²SCAN+U's least direct gap, at the zone-boundary point k = (0, 0.5, 1) in this cell's folded zone, is weak: its Kane energy 2|p|²/m is 0.09 eV, as a mean over polarisations (0.07 across c and 0.14 along c). The first transition at that point whose mean Kane energy is 1 eV or more lies 2.67 eV higher.", "The polarisations' onsets lie close together: their spread, from where one reaches 1 per μm to where all do, is 0.03 eV.", "Up to 10 eV, the mean ε₂, smoothed by 0.1 eV, has peaks of 5.4 at 4.5 eV, 7.2 at 6.2 eV and 7.6 at 7.6 eV.", "Sunlight (AM1.5G) offers 1.7 mA/cm² above the band gap of 3.03 eV, of which a film 500 nm thick on a mirror, with no reflection at its front, absorbs 1.5. With only the radiative loss of a perfect absorber with that gap, a film's efficiency would be 3.8%.", "If this gap lies between the filled and the empty d levels of Co, HSE06 may overstate it, since in pyrite it sets such levels over 1 eV farther apart than GW does (Zhang and Jiang, 2021, Front. Chem. 9, 747972). The onsets would then be too high, and the index too low."], "on_the_method": {"known_error": "In our test on pyrite, in which so large a shift was set by d levels, this method put the edge of absorption over 1 eV too high."}}, "run_times": {"this_property": ["HSE06 single point (16 atoms, 4×4×4 k-mesh): 10 s on 16 vCPUs (Intel Xeon).", "r²SCAN+U single point with independent-particle optics (16 atoms, 6×6×6 k-mesh, 137 bands, k·p interpolation between the k-points): 70 s on 4 vCPUs (Intel Xeon).", "r²SCAN+U single point with independent-particle optics (16 atoms, 6×6×6 k-mesh, 1 k-point for the optics, 42 empty bands): 30 s on 4 vCPUs (Intel Xeon).", "Together these used 9.3 vCPU-minutes."]}}